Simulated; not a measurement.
{"formula": "Hf3InC", "space_group": "Cmcm", "property": "optical response and colour of a metal", "method": {"name": "r²SCAN", "program": "dft", "known_error": "In our tests on 21 metals, its reflectance near 633 nm missed the measured one by 4 percentage points in the median, but by 19 to 28 in copper, TiN and AuAl₂, and in an earlier test by 38 in VN."}, "notes": ["The spectrum is that of independent particles, without local fields or spin–orbit coupling. The free electrons' damping isn't calculated, but taken as 0.1 eV. The transitions between bands are smeared by 0.1 eV, and their lifetimes, which would smooth peaks and dips, are left out.", "A reflectance is a flat surface's at normal incidence, and the colour is that of its mirror reflection in daylight. They and ε are means over polarisations. The film is free-standing and has that mean ε, and the sunlight is AM1.5G. The sphere is far smaller than the wavelength, and a value for a range is a mean over photon energy.", "The lowest plasmon is taken as the first energy at which ε₁ rises through zero with an ε₂ under 2, or under 5 if that zero is sharp. The strongest peak of energy loss can lie far higher. Over 8 eV ε₁ often grazes zero, so the plasmon can be many eV wide, and another zero could have counted. Its energy hasn't been tested against measurement."], "structure": {"cell": {"a": 3.372, "b": 11.815, "c": 9.165}, "sites": [["Hf", "4c", 0, 0.0331, 0.25], ["Hf", "8f", 0, 0.3757, 0.0373], ["In", "4c", 0, 0.7475, 0.25], ["C", "4a", 0, 0, 0]], "relaxed_in": "r²SCAN", "starting_structure": "a calculated one from the Alexandria database"}, "values": {"unscreened_plasma_energy_of_free_electrons_eV": 4.04, "least_unscreened_plasma_energy_over_polarisations_eV": 2.46, "polarisation_of_plasmon_and_onset": "along a", "lowest_plasmon_eV": 16.55, "interband_onset_eV": null, "reflectance_percent": {"450 nm": 43, "550 nm": 46, "633 nm": 47, "650 nm": 46}, "permittivity_at_633_nm": {"ε1": 7.7, "ε2": 18}, "interband_ε2": {"0.5 eV": 31, "0.75 eV": 18, "1 eV": 12, "1.25 eV": 10, "1.5 eV": 13, "2 eV": 17, "3 eV": 11, "5 eV": 8.3}, "colour_CIELAB": {"L*": 74, "a*": 0, "b*": 3, "C*": 3}, "sunlight_absorbed_by_an_opaque_piece_percent": 51, "daylight_through_a_10_nm_film_percent": 27, "width_of_hyperbolic_range_eV": 0.03, "absorption_of_a_small_sphere_in_water_um2_per_um3": {"400 to 700 nm": 15, "700 to 1350 nm": 7.1}, "mean_interband_ε2_from_800_to_2500_nm": 15}, "ground_state": {"method": "r²SCAN", "program": "dft", "energy_above_hull_meV_per_atom": 16, "magnetic_order": "none"}, "notes_on_the_results": {"notes": ["The free electrons' plasma energy is 4.04 eV (5.6 along a, 2.5 along b and 3.5 along c). The plasmon is given for light polarised along a, where the crystal conducts best. That polarisation's ε₁ first rises through zero at 1.54 eV, but with an ε₂ of 11 that is too damped to count as a plasmon. The lowest zero that is sharp, or has little loss, is the plasmon at 16.55 eV.", "Up to 8 eV, the mean ε₂ of the transitions between bands has local peaks of 17 at 2.0 eV and 8.6 at 7.3 eV. For light polarised along a, the ε₂ of the transitions between bands is already over 1 at 0.3 eV, the lowest energy that is looked at, so no onset is given. A clear window, in which it stays under 1 just above the plasmon, is looked for only where the plasmon lies under 5 eV.", "At 633 nm, depending on the polarisation, it reflects 43% along a, 52% along b and 46% along c, a contrast of 8 points by the unrounded values.", "The absorption of a small sphere of it in water has no strong, clear peak between 0.5 and 5 eV, but rises to 54 μm² per μm³ by 5 eV. The sphere's plasmon needs ε₁ near −3.5 and a small ε₂.", "From 4.34 eV to 5.83 eV, ε₁ is negative for one polarisation and positive for another, and that is the widest of several such stretches. But to count as hyperbolic it has to be larger in size than ε₂ in both, and no such range is 0.05 eV wide. Within that stretch it comes nearest at 4.73 eV, where ε is 0.27 + 7.6i along a, −1.1 + 10i along b and 1.1 + 10i along c."]}, "run_times": {"this_property": ["r²SCAN single point with independent-particle optics (10 atoms, 432 k-points, 216-point k-mesh for the optics, 182 bands, k·p interpolation between the k-points): 5.1 min on 4 vCPUs (Intel Xeon)."]}}